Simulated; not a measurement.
{"formula": "MgWO4", "space_group": "P2/c", "property": "the optical frequencies, with the atoms that move in each", "method": {"name": "lattice dynamics at Γ, starting from the crystal as relaxed in LAK", "program": "VASP 6.6.1", "run_in": "LAK", "as_run": ["VASP calculated the vibrations at Γ from displacements in LAK, for the relaxed crystal."], "in_general": "The harmonic frequencies at the zone centre of the primitive cell are calculated in the ground state's own method and magnetic order, for a metal or an insulator. They leave out the longitudinal shift, anharmonicity and the rest of the zone, so they can't show that a crystal is stable. Against 15 or more crystals' measurements, r²SCAN's and HSE06's highest frequency was typically 2 or 3% off, more if soft. Our DFT code gives the force constants, or VASP the forces on displaced atoms, from which our own scripts take them. The scripts impose the crystal's symmetry and the acoustic sum rule, and find the modes."}, "notes": ["VASP calculated the vibrations at Γ from displacements in LAK, for the relaxed crystal."], "values": {"lowest_optical_vibration_at_Γ_in_cm⁻¹": 95, "highest_vibration_at_Γ_without_the_longitudinal_shift_in_cm⁻¹": 926}, "structure": {"cell": {"a": 4.685, "b": 5.712, "c": 4.939, "beta": 90.44}, "sites": [["Mg", "2e", 0, 0.1713, 0.25], ["W", "2f", 0.5, 0.6848, 0.25], ["O", "4g", 0.2423, 0.1221, 0.5986], ["O", "4g", 0.2834, 0.3914, 0.0627]], "relaxed_in": "LAK", "starting_structure": "a measured one from the Crystallography Open Database"}, "notes_on_the_results": {"notes": ["Optical vibrations at Γ in cm⁻¹, each with the element that has the largest share of its kinetic energy: 95 (90% W), 154 (81% W), 186 (57% W), 201 (71% O), 225 (65% O), 244 (80% O), 269 (83% Mg), 275 (83% Mg), 281 (88% O), 283 (60% Mg), 303 (75% O), 303 (77% Mg), 321 (94% O), 338 (93% O), 351 (88% O), 356 (69% Mg), 365 (97% O), 367 (62% Mg), 398 (71% O), 430 (96% O), 449 (98% O), 465 (93% O), 505 (97% O), 508 (97% O), 548 (98% O), 566 (90% O), 675 (97% O), 681 (96% O), 715 (97% O), 784 (89% O), 815 (91% O), 877 (99% O), 926 (96% O). In a polar crystal these are the transverse frequencies.", "Each element's frequency in cm⁻¹, if one of its atoms moved in every primitive cell, all in step, with the other atoms held, as a root mean square over sites and directions: Mg 306, W 258 and O 529. The root mean square of all the frequencies at Γ, with the three acoustic ones as zero, is 462 cm⁻¹."]}, "run_times": {"this_calculation": ["VASP, LAK forces in one displaced cell for Γ phonons, 20 runs (12 atoms, 72 k-points): 60 s to 2.9 min each on 16 vCPUs, summing to 33 min."]}}